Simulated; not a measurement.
{"formula": "Hf2AgAu", "space_group": "P4mm", "property": "orbital make-up of the electronic states", "method": {"name": "r²SCAN, with Löwdin's projections of the states", "program": "our DFT code", "known_error": "In our tests on 61 crystals, our DFT code and VASP agreed within 0.05 eV on a centre and 1 point on a share nine times in ten, but another choice of orbitals often changes a share by 10 to 60% of itself, and typically moves a centre by 0.1 eV, or by 0.3 for an early metal's d and 0.7 for a metal's p."}, "notes": ["Our DFT code projects the states on free atoms' orbitals, made orthogonal by Löwdin's method, and our own script averages over energy, so counts and shares are approximate.", "A shell's centre is the mean energy of the middle 80% of its filled states, over all its element's atoms, and its marks are the means around their 10% and 90% points. Its count includes its share of the bonds, so a formally empty shell has one too.", "Energies are from the Fermi level, and states are counted down to −12 eV, or −17 for Hf 5d. A shell may have gaps between its marks, so its centre is a mean and needn't be a level. Weight in a distant band can pull a mark far out, and the centre too.", "Densities of states are of both spins, and are converged to about 5%, except beside narrow peaks and in dips. Those at the Fermi level are averaged over about 0.1 eV, so beside a steep edge they take in its tail.", "The rest of the states lies in shells that aren't named, such as most elements' outer s, or in no orbital, as between the atoms. Most metals' empty p shells aren't projected on, so their neighbours' counts and shares take in part of that weight.", "These states are calculated without spin–orbit coupling, which would split Au 5d and Hf 5d."], "structure": {"cell": {"a": 3.461, "c": 6.434}, "sites": [["Hf", "1a", 0, 0, 0], ["Hf", "1b", 0.5, 0.5, 0.2904], ["Ag", "1a", 0, 0, 0.5291], ["Au", "1b", 0.5, 0.5, 0.7707]], "relaxed_in": "r²SCAN", "starting_structure": "a calculated one from the Open Quantum Materials Database"}, "values": {"filled_shells": {"Hf 5d": {"electrons_per_atom": 3.1, "centre_eV": -1.94, "lower_mark_eV": -5.6, "upper_mark_eV": -0.4}, "Ag 4d": {"electrons_per_atom": 9.7, "centre_eV": -5.48, "lower_mark_eV": -6.5, "upper_mark_eV": -4.2}, "Au 5d": {"electrons_per_atom": 9.5, "centre_eV": -5.29, "lower_mark_eV": -6.5, "upper_mark_eV": -3.9}}, "states_at_the_fermi_level_per_eV_per_atom": 0.49, "mean_states_per_eV_per_atom_in_ranges_from_the_fermi_level": {"−1.5 to 0 eV": 0.72, "−0.3 to 0 eV": 0.53, "0 to 0.3 eV": 0.42, "0 to 1.5 eV": 0.46}, "shares_at_the_fermi_level_percent": {"Hf 5d": 60, "Au 5d": 2, "Ag 4d": 1, "the rest": 36}, "states_at_the_fermi_level_per_eV_per_atom_of_its_element": {"Hf 5d": 0.58, "Ag 4d": 0.026, "Au 5d": 0.042}}, "ground_state": {"method": "r²SCAN", "program": "our DFT code", "energy_above_hull_meV_per_atom": 0, "magnetic_order": "none"}, "notes_on_the_results": {"notes": ["Within 1.5 eV of the Fermi level the density of states, per eV and atom and averaged over about 0.1 eV, is highest (1.34) at −1.05 eV. It stays above half of that from −1.23 to −0.78 eV. Within 1.5 eV of the Fermi level it is lowest (0.26) at +0.70 eV."]}, "run_times": {"this_property": ["Our DFT code, r²SCAN single point with density of states (4 atoms, 600 k-points, 3,610-point k-mesh for the density of states): 39 s on 4 vCPUs (Intel Xeon)."]}}